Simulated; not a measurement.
{"formula": "MgPd4Sn3", "space_group": "I4/mmm", "property": "relaxed structure and formation energy", "method": {"name": "r²SCAN", "program": "dft", "known_error": "On alloys and other crystals with few anions or none in our tests, it missed measured formation enthalpies by 0.05 eV per atom and volumes by 1.5% on average. Its competing phases and elements may have used any of our builds. Put on one zero, their energies agreed within 0.13 meV per atom in nine of ten, but about one magnetic run in fifty ended in another state."}, "notes": ["A learned potential took the relaxation's first steps, and DFT finished it. No distortion of lower symmetry was looked for, except any that an order of spins or orbitals brings, so the crystal may be unstable against one.", "The values with spin–orbit coupling rest on a further run, with no atom moved. All the others leave it out.", "The hull is built from a list of measured and predicted phases of these elements, in the same method. Most of those were relaxed by a learned potential and then loosely by DFT, which in a few left the potential's cell as it was.", "In our tests the cohesive energies of 22 transition metals missed by 0.4 eV per atom on average, and a compound carries its elements' errors in proportion.", "The states at the Fermi level are averaged over about 0.1 eV.", "A label such as Sn1 counts that element's sites, in the structure's order.", "The formation energy is relative to hcp Mg, fcc Pd (ferromagnetic in r²SCAN, unlike the real metal; the moments lower that metal by about 10 meV per Pd atom) and grey Sn.", "Our list of phases has no other structure of this formula, so none was compared.", "r²SCAN puts grey tin, the reference for Sn, about 0.1 eV per atom too far below white tin, the metal (against the real difference in Mehl et al., arXiv:2010.07168). So a metal's formation energy can be about 0.1 eV too high for each Sn atom, as our fit to measured intermetallics also finds, with a wide scatter. That changes its energy above the hull only where elemental Sn is a competing phase."], "structure": {"cell": {"a": 4.626, "c": 13.143}, "sites": [["Mg", "2a", 0, 0, 0], ["Pd", "8g", 0, 0.5, 0.1187], ["Sn", "2b", 0, 0, 0.5], ["Sn", "4e", 0, 0, 0.2457]], "relaxed_in": "r²SCAN", "before_relaxation": {"source": "a calculated one from the Alexandria database", "space_group": "I4/mmm", "cell": {"a": 4.652, "c": 13.372}, "sites": [["Mg", "2a", 0, 0, 0], ["Pd", "8g", 0, 0.5, 0.1175], ["Sn", "2b", 0, 0, 0.5], ["Sn", "4e", 0, 0, 0.247]]}}, "values": {"formation_energy_eV_per_atom": -0.491, "energy_above_hull_meV_per_atom": 93, "cohesive_energy_eV_per_atom": 3.98, "band_gap_eV": 0.0, "states_at_fermi_level_per_eV_per_atom": 0.34, "unenhanced_sommerfeld_coefficient_mJ_per_K2_per_mol_of_atoms": 0.79, "density_g_per_cm3": 9.52, "volume_Å3_per_atom": 17.58, "magnetic_order": "none", "formation_energy_with_spin_orbit_eV_per_atom": -0.483, "band_gap_with_spin_orbit_eV": 0.0, "states_at_fermi_level_with_spin_orbit_per_eV_per_atom": 0.34, "dimensions_of_bonding": 3, "is_polar": false, "nearest_neighbours_Å": {"Mg–Pd": 2.79, "Pd–Sn": 2.79}, "neighbours": {"Mg": "8 Pd at 2.79 Å and 6 Sn (2 at 3.23 and 4 at 3.27 Å)", "Pd": "2 Mg at 2.79 Å, 6 Sn (2 at 2.79, 2 at 2.85 and 2 at 2.92 Å) and 5 Pd (1 at 3.12 and 4 at 3.27 Å)", "Sn1": "8 Pd at 2.79 Å, 4 Mg at 3.27 Å and 2 Sn at 3.34 Å", "Sn2": "8 Pd (4 at 2.85 and 4 at 2.92 Å), 1 Mg at 3.23 Å and 5 Sn (4 at 3.27 and 1 at 3.34 Å)"}, "lowest_mixture_of_other_formulas": [{"formula": "PdSn", "space_group": "Pnma", "share_of_atoms": 0.5, "formation_energy_eV_per_atom": -0.503, "structure_is_from": "the Materials Project"}, {"formula": "MgPd2Sn", "space_group": "Fm-3m", "share_of_atoms": 0.5, "formation_energy_eV_per_atom": -0.666, "structure_is_from": "the Materials Project"}], "energy_above_that_mixture_meV_per_atom": 93}, "notes_on_the_results": {"notes": ["No lower state came from starting with parallel spins."]}, "run_times": {"relaxation_and_ground_state": ["The learned potential PET-MAD, first guess at the structure, which DFT may not use (8 atoms): 15 s on 4 vCPUs (Intel Xeon).", "r²SCAN single point, 5 runs (8 atoms): from 6 s (243 k-points, light settings) to 13 s (800 k-points) on 4 vCPUs (AMD EPYC), summing to 44 s.", "r²SCAN relaxation (8 atoms, 256 k-points, 5 steps): 14 s on 4 vCPUs (AMD EPYC).", "r²SCAN single point with band energies (8 atoms, 288 k-points, bands at 153 k-points): 14 s on 4 vCPUs (AMD EPYC).", "r²SCAN single point with density of states (8 atoms, 147 k-points, 1,176-point k-mesh for the density of states): 16 s on 4 vCPUs (AMD EPYC).", "r²SCAN+SOC single point with density of states (8 atoms, 147 k-points, 1,176-point k-mesh for the density of states): 21 s on 16 vCPUs (Intel Xeon).", "Together these used 12 vCPU-minutes."]}}